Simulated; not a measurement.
{"formula": "Ta5Ru", "space_group": "P4/mmm", "property": "electric field gradients and quadrupole couplings", "method": {"name": "r²SCAN", "program": "dft", "known_error": "In our tests on 74 crystals, 83 quadrupole couplings of various elements lay typically 10% from the measured ones, and within 25% four times in five, though small ones can be far off."}, "notes": ["The gradients are for atoms at rest. Vzz is the tensor's principal value of largest size. A coupling is the size of eQVzz/h, for the isotope's tabulated quadrupole moment Q (Stone, IAEA, INDC(NDS)-0833, 2021). A site's number counts its element's sites in the structure's order.", "Spin–orbit coupling is left out, which can move the gradients at and beside Ta. In our tests it moved some heavy elements' by next to nothing, and Bi's in Bi₂Se₃ by over half."], "caution": "Some of these results are doubtful; see the notes after them.", "values": {"sites": {"Ta1": {"Vzz_1e21_V_per_m2": 7.35, "asymmetry": 0.0, "isotope": "181Ta", "quadrupole_coupling_size_MHz": 564, "highest_NQR_line_MHz": 121}, "Ta2": {"Vzz_1e21_V_per_m2": null}, "Ta3": {"Vzz_1e21_V_per_m2": 12.3, "asymmetry": 0.0, "isotope": "181Ta", "quadrupole_coupling_size_MHz": 946, "highest_NQR_line_MHz": 203}, "Ru": {"Vzz_1e21_V_per_m2": -7.75, "asymmetry": 0.0, "Vzz_axis": "along c", "isotope": "101Ru", "quadrupole_coupling_size_MHz": 86.1, "highest_NQR_line_MHz": 25.8}}}, "structure": {"cell": {"a": 3.22, "c": 9.949}, "sites": [["Ta", "1a", 0, 0, 0], ["Ta", "2g", 0, 0, 0.3415], ["Ta", "2h", 0.5, 0.5, 0.1699], ["Ru", "1d", 0.5, 0.5, 0.5]], "relaxed_in": "r²SCAN", "starting_structure": "a calculated one from the Alexandria database"}, "ground_state": {"method": "r²SCAN", "program": "dft", "energy_above_hull_meV_per_atom": 20, "magnetic_order": "none"}, "notes_on_the_results": {"notes": ["In 10²¹ V/m², Vzz comes out as −0.61 (asymmetry 0.00) at Ta2. That isn't given as a value, since it changes much with the k-points.", "By Löwdin's projections, Ru's d orbitals hold 7.33 electrons, and dxy + dx²−y² − (dxz + dyz)/2 − dz² is +0.01, with z along the axis of Vzz. These counts move charge from anions to cations, so they compare only between sites with like neighbours, and to about 0.03 electron. A positive imbalance makes Vzz more positive, but uneven p orbitals, which aren't counted, often outweigh it.", "At Ta1 and Ta3, a coarser mesh of k-points may change the gradient by up to a quarter, or by 0.04 × 10²¹ V/m² where it is small.", "The remaining notes are on the crystal's structure and ground state.", "The crystal lies 20 meV per atom above another structure of this formula, one from Alexandria in space group C2/m."]}, "run_times": {"this_property": ["r²SCAN single point with electric field gradients (6 atoms, 3,888 k-points): 8 s on 16 vCPUs (AMD EPYC).", "r²SCAN single point with electric field gradients (6 atoms, 1,800 k-points): 17 s on 4 vCPUs (Intel Xeon).", "r²SCAN single point (6 atoms, 864 k-points): 14 s on 4 vCPUs (Intel Xeon).", "Together these used 4.2 vCPU-minutes."]}}